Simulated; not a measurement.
{"formula": "Ba2RhPtSn4", "space_group": "Amm2", "property": "Mössbauer parameters", "of": {"nucleus": "119Sn"}, "method": {"name": "r²SCAN", "program": "dft", "known_error": "In our tests its isomer shifts missed 27 measured ones by 0.12 mm/s on average, and its splittings were typically a quarter off, and too large for tin(II)."}, "notes": ["The parameters are for atoms at rest. Velocities are for the γ ray of 23.87 keV. The splitting has the sign of eQVzz, for the excited level's tabulated quadrupole moment Q of −132 mb (Stone, IAEA, INDC(NDS)-0833, 2021). A site's number counts its element's sites in the structure's order.", "The isomer shift is against CaSnO₃ or SnO₂, from the density at the nucleus by a straight line that is fitted to the measured shifts of 27 sites. How well it ranks similar crystals hasn't been tested.", "Spin–orbit coupling is left out, which can move the gradients at and beside Pt and Sn. In our tests it moved some heavy elements' by next to nothing, and Bi's in Bi₂Se₃ by over half."], "values": {"sites": {"Sn1": {"isomer_shift_mm_per_s": 1.99, "quadrupole_splitting_mm_per_s": -0.98, "Vzz_1e21_V_per_m2": 11.3, "asymmetry": 0.54, "Vzz_axis": "at 89° to its shortest bond (to Rh)"}, "Sn2": {"isomer_shift_mm_per_s": 2.0, "quadrupole_splitting_mm_per_s": -0.43, "Vzz_1e21_V_per_m2": 5.16, "asymmetry": 0.01, "Vzz_axis": "along c"}}, "mean_isomer_shift_mm_per_s": 1.99}, "structure": {"cell": {"a": 7.733, "b": 4.412, "c": 12.744}, "sites": [["Ba", "2a", 0, 0, 0], ["Ba", "2b", 0.5, 0, 0.1064], ["Rh", "2a", 0, 0, 0.2701], ["Pt", "2b", 0.5, 0, 0.8345], ["Sn", "4c", 0.1941, 0, 0.7185], ["Sn", "4c", 0.2986, 0, 0.385]], "relaxed_in": "r²SCAN", "starting_structure": "a calculated one from the Open Quantum Materials Database"}, "ground_state": {"method": "r²SCAN", "program": "dft", "energy_above_hull_meV_per_atom": 3, "magnetic_order": "none"}, "notes_on_the_results": {"notes": ["By Löwdin's projections, Sn1's valence shell holds 1.40 s and 2.67 p electrons, of which the p orbital along the axis of Vzz holds 0.83 electrons, and the two across it 0.92 each on average; Sn2's valence shell holds 1.41 s and 2.68 p electrons, of which the p orbital along the axis of Vzz holds 0.88 electrons, and the two across it 0.90 each on average. These counts move charge from anions to cations, so they compare only between sites with like neighbours, and to about 0.03 electron. In our tests an imbalance of under 0.2 electron followed the gradient poorly. In a few test crystals an s electron was worth about +3.6 mm/s of shift, and a p electron −0.4."]}, "run_times": {"this_property": ["r²SCAN single point with electric field gradients, 2 runs (8 atoms): 25 s (900 k-points) and 70 s (1,920 k-points) on 16 vCPUs.", "r²SCAN single point (8 atoms, 384 k-points): 59 s on 4 vCPUs (AMD EPYC).", "Together these used 29 vCPU-minutes."]}}